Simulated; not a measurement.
{"material": "amorphous SiO₂/largely crystalline HfO₂ with an oxide layer of Ga, at 3.6×10¹⁴ cations/cm²", "family": "thinner and thicker dipole layers between amorphous silica and largely crystalline hafnia", "design": {"dopant": "Ga", "codopant": null, "share": 50, "cations": 4}, "added_cations_1e14_per_cm2": {"Ga": 3.63}, "method": "Learned potentials made this structure. NEP89 quenched the two films, and PET-MAD relaxed them, and then, with every mass set to 25 u, melted the middle of the stack at 5000 K, held it at 3200 K for 4.5 ps, cooled it to 1400 K in 9 ps and then to 100 K, and relaxed it. r²SCAN at 500 eV (PAW, Γ point, dipole correction) then relaxed it for up to 12 steps, towards 0.12 eV/Å. Atoms tagged 0 stayed where the potentials put them, and those tagged 2 moved as one body. The undoped stacks' and crystalline oxides' values were calculated beforehand in the DFT code, with the same PAW files. A threshold shift is the vacuum step of a blank, which is the same stack with a layer of HfO₂, less this stack's. The blank's layer has as many cations as this one. What HSE06 adds to the blank is taken from a blank with eight. No cell was tested for whether bonds still join the silica to the hafnia.", "check_against_measurements": "At this dose the method failed its check. With La, Al and Y, mean shifts from the blank were 0.165 V off, where predicting no shift gives 0.166, though the three came out in the measured order. From the stack with no layer, which wasn't the check's zero, they were 0.05 V off. The measured values were interpolated or scaled from other doses, and the other elements and quantities are unchecked at this one. No measured shift was compared for Ga.", "limits": "There is no silicon channel, gate metal or fixed charge, and the layer was put at the interface by hand. The potentials have no explicit long-range electrostatics. PET-MAD's energies favour large dipoles more than r²SCAN's do, so it probably exaggerates differences between layers. The slab's free faces can set its gap. The melt's height is fixed by an assumed volume for each oxide, which the added thickness mostly repeats.", "note": "This is one small glass. Its step scatters from glass to glass by 0.6 to 1.2 V, depending on the layer, so only the mean of many is a prediction. A state's shares are as the DFT code divides it among the atoms, and another division would give other shares.", "zero_of_the_shifts": "The blank only adds HfO₂ to HfO₂, which should shift nothing, yet its vacuum step lies 0.21 ± 0.05 V from that of the stack with no layer, for an unknown cause. So the zero of these shifts is unsure by about that much, and those from the blank were mostly more negative than the measured ones.", "threshold_shift_of_all_cells_V": {"mean": 0.1, "standard_error": 0.074, "cells": 126, "mean_from_the_stack_with_no_layer": 0.311}, "r2SCAN": {"vacuum_step_hafnia_less_silica_eV": -1.32, "slab_gap_eV": 4.031, "highest_filled_state_shares": {"O": 0.95, "Si": 0.02, "Hf": 0.01, "Ga": 0.01}, "lowest_empty_state_shares": {"O": 0.58, "Si": 0.05, "Hf": 0.06, "Ga": 0.31}, "threshold_shift_V": 0.007, "largest_force_left_eV_per_angstrom": 0.09, "dopants": {"Ga": {"effective_coordination_number": 3.67, "oxygen_bond_angstrom": 1.847, "share_of_its_oxygens_on_Si": 0.57, "share_of_its_oxygens_on_Hf": 0.57}}, "Si_O_Si_bridges": 43, "oxygens_on_one_Si": 10, "O_O_bonds": 0}, "structure_from_the_learned_potentials": {"cell_angstrom": [10.5, 10.5, 27.0], "elements": "O Si O Si O O O Si Si Si Si O O O O O O O Si O O O O O O O O Si Si O O O Si Si Si Si O O O O O Si O Si Si O O Si O O O Si Si Si O O Si O O O O O O O O O O Si Si O O Si O O O O Hf O Hf O Hf O O O O O O O Hf O O O O Hf O Hf Hf Hf Hf Hf O O O O O O O O Hf Hf O O O O O O O O Hf Hf O O Hf O Hf O O Hf O Hf O Hf O O Hf O Hf O Hf Hf O Hf O O O Ga O O O Ga Ga Ga O O", "tags": "1110001101110111100011001101110100101100111100011110000000010000010000011221121111111212211212212211222212111121112221121222222221121121221211221111111111", "positions_angstrom": [[5.436, 3.883, 11.444], [2.448, 9.954, 11.998], [6.217, 2.959, 9.211], [8.991, 2.382, 6.361], [5.299, 9.043, 7.26], [9.316, 6.219, 5.275], [2.346, 10.407, 13.534], [7.633, 1.56, 11.807], [4.609, 7.704, 7.843], [0.246, 4.357, 13.382], [4.754, 2.389, 11.603], [1.969, 0.292, 10.677], [9.418, 9.768, 7.623], [8.026, 2.943, 12.468], [7.073, 5.415, 9.795], [1.258, 5.662, 13.801], [4.463, 5.076, 9.43], [3.86, 3.095, 8.149], [1.38, 1.75, 6.72], [6.755, 5.609, 5.268], [0.78, 3.072, 14.193], [4.577, 7.802, 9.482], [10.026, 8.776, 5.274], [5.055, 3.831, 6.009], [6.321, 2.878, 14.524], [8.17, 1.491, 10.255], [8.08, 2.36, 7.715], [4.517, 7.887, 11.118], [0.526, 5.052, 10.5], [7.57, 8.888, 14.205], [10.437, 7.407, 7.473], [3.896, 2.274, 12.941], [5.292, 5.45, 5.941], [2.692, 6.386, 6.292], [2.799, 1.079, 9.485], [8.342, 5.941, 8.901], [6.029, 7.8, 11.729], [9.7, 5.342, 9.598], [0.071, 2.704, 6.634], [8.96, 0.892, 5.657], [1.847, 4.536, 9.691], [8.893, 9.511, 13.34], [0.4, 4.077, 11.762], [0.062, 8.038, 11.31], [9.948, 10.167, 6.125], [8.339, 5.241, 7.46], [8.464, 3.611, 5.442], [7.274, 1.745, 8.943], [8.305, 0.279, 12.56], [9.252, 8.282, 12.25], [3.893, 9.328, 11.606], [4.161, 2.634, 6.627], [5.199, 0.071, 7.775], [8.218, 5.172, 5.841], [0.951, 0.298, 6.122], [2.693, 2.35, 5.955], [10.4, 7.28, 5.842], [2.547, 5.174, 7.385], [3.906, 0.121, 8.754], [10.343, 8.688, 9.862], [8.208, 7.57, 8.742], [5.4, 6.366, 7.308], [3.919, 6.022, 5.258], [6.625, 0.3, 8.483], [1.715, 1.569, 8.284], [3.668, 2.126, 10.405], [4.995, 1.237, 6.649], [9.597, 8.398, 8.473], [3.162, 4.442, 8.713], [3.12, 7.67, 7.186], [1.366, 6.71, 5.441], [5.844, 4.367, 9.944], [5.423, 4.405, 16.432], [1.889, 9.755, 21.738], [1.89, 6.257, 21.742], [0.202, 4.657, 16.135], [3.865, 4.599, 17.623], [1.887, 2.755, 21.738], [6.732, 9.759, 16.194], [0.048, 9.785, 18.164], [3.991, 1.08, 17.489], [8.261, 6.352, 17.432], [3.196, 1.78, 15.644], [0.257, 6.217, 18.104], [3.025, 9.683, 16.899], [4.294, 4.508, 19.728], [3.588, 6.749, 11.814], [9.543, 4.513, 19.727], [3.04, 8.006, 21.314], [5.458, 9.819, 17.99], [5.462, 0.901, 15.922], [9.547, 8.005, 19.729], [2.436, 7.76, 14.674], [3.036, 1.006, 21.311], [6.814, 1.008, 19.925], [1.488, 6.246, 15.951], [0.454, 9.755, 20.208], [5.704, 6.257, 20.213], [4.225, 8.122, 17.569], [9.66, 7.965, 17.676], [9.54, 1.012, 19.726], [1.569, 4.508, 19.924], [9.58, 9.759, 21.676], [9.578, 2.76, 21.678], [5.417, 6.326, 18.081], [9.582, 6.257, 21.684], [5.653, 7.944, 16.038], [0.42, 8.034, 16.122], [1.449, 9.706, 15.224], [9.36, 4.532, 17.573], [6.818, 4.509, 19.922], [0.66, 0.91, 16.172], [0.252, 2.775, 17.934], [2.723, 4.552, 15.946], [4.29, 1.007, 19.728], [7.141, 6.257, 21.741], [4.331, 9.758, 21.686], [8.041, 0.917, 16.22], [6.829, 2.623, 16.552], [8.285, 1.008, 21.31], [2.933, 6.565, 17.403], [4.331, 6.255, 21.682], [8.29, 8.006, 21.312], [1.574, 8.007, 19.922], [3.036, 4.505, 21.312], [7.138, 2.759, 21.739], [6.821, 8.006, 19.924], [5.7, 2.758, 20.212], [7.14, 9.756, 21.739], [9.624, 1.047, 17.567], [7.92, 4.315, 15.974], [5.702, 9.756, 20.213], [8.299, 2.765, 17.934], [8.083, 9.103, 17.35], [0.451, 2.758, 20.209], [9.281, 4.948, 13.68], [8.288, 4.508, 21.312], [1.565, 1.006, 19.922], [1.47, 2.88, 16.081], [0.453, 6.258, 20.212], [5.483, 2.479, 18.069], [6.605, 6.015, 16.351], [4.296, 8.013, 19.731], [4.328, 2.757, 21.68], [1.382, 8.647, 12.057], [7.672, 4.102, 13.875], [6.001, 1.325, 11.684], [2.907, 2.795, 17.878], [6.748, 5.95, 14.23], [2.276, 6.986, 13.006], [4.635, 2.076, 14.534], [6.736, 7.461, 13.298], [10.168, 9.75, 14.237], [0.677, 6.542, 11.201]]}, "structure_after_r2SCAN": {"cell_angstrom": [10.5, 10.5, 27.0], "elements": "O Si O Si O O O Si Si Si Si O O O O O O O Si O O O O O O O O Si Si O O O Si Si Si Si O O O O O Si O Si Si O O Si O O O Si Si Si O O Si O O O O O O O O O O Si Si O O Si O O O O Hf O Hf O Hf O O O O O O O Hf O O O O Hf O Hf Hf Hf Hf Hf O O O O O O O O Hf Hf O O O O O O O O Hf Hf O O Hf O Hf O O Hf O Hf O Hf O O Hf O Hf O Hf Hf O Hf O O O Ga O O O Ga Ga Ga O O", "tags": "1110001101110111100011001101110100101100111100011110000000010000010000011221121111111212211212212211222212111121112221121222222221121121221211221111111111", "positions_angstrom": [[5.448, 3.877, 11.439], [2.472, 9.933, 11.967], [6.228, 2.951, 9.212], [8.991, 2.382, 6.361], [5.299, 9.043, 7.26], [9.316, 6.219, 5.275], [2.389, 10.354, 13.509], [7.651, 1.507, 11.746], [4.609, 7.704, 7.843], [0.234, 4.306, 13.292], [4.766, 2.378, 11.548], [1.984, 0.291, 10.668], [9.418, 9.768, 7.623], [8.094, 2.882, 12.388], [7.079, 5.412, 9.799], [1.277, 5.582, 13.715], [4.469, 5.069, 9.425], [3.86, 3.095, 8.149], [1.38, 1.75, 6.72], [6.755, 5.609, 5.268], [0.746, 2.985, 14.058], [4.576, 7.795, 9.465], [10.026, 8.776, 5.274], [5.055, 3.831, 6.009], [6.327, 2.8, 14.362], [8.209, 1.442, 10.209], [8.08, 2.36, 7.715], [4.546, 7.887, 11.09], [0.53, 5.032, 10.459], [7.609, 8.797, 14.126], [10.437, 7.407, 7.473], [3.871, 2.222, 12.854], [5.292, 5.45, 5.941], [2.692, 6.386, 6.292], [2.799, 1.081, 9.472], [8.342, 5.941, 8.901], [6.072, 7.823, 11.656], [9.708, 5.366, 9.579], [0.071, 2.704, 6.634], [8.96, 0.892, 5.657], [1.847, 4.509, 9.667], [8.909, 9.453, 13.256], [0.379, 4.024, 11.679], [0.114, 8.001, 11.272], [9.948, 10.167, 6.125], [8.339, 5.241, 7.46], [8.464, 3.611, 5.442], [7.28, 1.734, 8.934], [8.271, 0.202, 12.494], [9.283, 8.222, 12.18], [3.92, 9.321, 11.574], [4.161, 2.634, 6.627], [5.199, 0.071, 7.775], [8.218, 5.172, 5.841], [0.951, 0.298, 6.122], [2.693, 2.35, 5.955], [10.4, 7.28, 5.842], [2.547, 5.174, 7.385], [3.906, 0.121, 8.754], [10.39, 8.668, 9.835], [8.208, 7.57, 8.742], [5.4, 6.366, 7.308], [3.919, 6.022, 5.258], [6.625, 0.3, 8.483], [1.715, 1.569, 8.284], [3.676, 2.141, 10.357], [4.995, 1.237, 6.649], [9.597, 8.398, 8.473], [3.162, 4.442, 8.713], [3.12, 7.67, 7.186], [1.366, 6.71, 5.441], [5.85, 4.36, 9.938], [5.42, 4.325, 16.243], [1.897, 9.67, 21.55], [1.898, 6.173, 21.554], [0.188, 4.563, 15.97], [3.878, 4.483, 17.456], [1.895, 2.67, 21.551], [6.732, 9.677, 16.037], [0.071, 9.692, 17.974], [3.979, 0.999, 17.343], [8.265, 6.278, 17.243], [3.211, 1.732, 15.526], [0.271, 6.143, 17.906], [3.019, 9.604, 16.773], [4.302, 4.423, 19.541], [3.654, 6.729, 11.79], [9.552, 4.428, 19.54], [3.048, 7.921, 21.126], [5.463, 9.718, 17.815], [5.462, 0.808, 15.764], [9.555, 7.92, 19.541], [2.484, 7.671, 14.618], [3.044, 0.921, 21.123], [6.823, 0.923, 19.737], [1.48, 6.159, 15.864], [0.462, 9.671, 20.021], [5.713, 6.172, 20.025], [4.233, 8.024, 17.389], [9.641, 7.887, 17.499], [9.548, 0.927, 19.538], [1.577, 4.423, 19.736], [9.588, 9.675, 21.489], [9.586, 2.675, 21.49], [5.441, 6.25, 17.899], [9.59, 6.172, 21.496], [5.659, 7.853, 15.845], [0.382, 7.937, 15.936], [1.456, 9.614, 15.145], [9.353, 4.444, 17.399], [6.827, 4.424, 19.735], [0.67, 0.838, 16.039], [0.239, 2.696, 17.766], [2.709, 4.464, 15.82], [4.298, 0.922, 19.54], [7.149, 6.172, 21.554], [4.339, 9.673, 21.498], [8.042, 0.831, 16.034], [6.832, 2.529, 16.376], [8.294, 0.923, 21.122], [2.952, 6.463, 17.287], [4.339, 6.17, 21.494], [8.298, 7.922, 21.125], [1.582, 7.922, 19.735], [3.044, 4.42, 21.125], [7.146, 2.674, 21.552], [6.829, 7.921, 19.736], [5.709, 2.674, 20.024], [7.148, 9.671, 21.551], [9.617, 0.951, 17.388], [7.916, 4.231, 15.807], [5.71, 9.671, 20.026], [8.294, 2.677, 17.755], [8.087, 9.06, 17.21], [0.459, 2.673, 20.022], [9.282, 4.941, 13.562], [8.296, 4.423, 21.124], [1.573, 0.922, 19.734], [1.455, 2.798, 15.928], [0.461, 6.173, 20.025], [5.475, 2.417, 17.887], [6.599, 5.928, 16.177], [4.304, 7.928, 19.544], [4.336, 2.672, 21.493], [1.426, 8.617, 12.016], [7.686, 4.054, 13.744], [6.014, 1.316, 11.612], [2.893, 2.7, 17.758], [6.735, 5.852, 14.063], [2.31, 6.906, 12.949], [4.645, 2.001, 14.416], [6.776, 7.393, 13.196], [10.19, 9.721, 14.125], [0.739, 6.511, 11.165]]}, "run_times": ["melt and quench of 2 cells with the learned potential PET-MAD, 64 runs (154 atoms): 1,950 to 4,652 s each on 4 vCPUs (AMD EPYC, Intel Xeon).", "r²SCAN relaxation, 128 runs (154 atoms): 86 to 663 s each on 16 vCPUs (AMD EPYC, Intel Xeon).", "HSE06 single point, 4 runs (154 atoms): 330 to 685 s each on 16 vCPUs (AMD EPYC, Intel Xeon)."]}